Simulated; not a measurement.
{"series": "W adatoms on W(110), with a pseudomorphic cap beneath them", "what_changes": "the cap", "about": "These values are gathered from the members' own records, and the series may have further members that aren't given here. A pair of members is compared in the methods that have both. The methods disagree on it if two put it in opposite orders, each by more than any stated margin, and it's otherwise too close to tell if one is within that margin. Signs are counted likewise. A percentage is null where the mean size is within the margin. Agreement between methods doesn't show that they're right.", "quantities": [{"quantity": "barrier for hopping, in the easiest direction, in eV", "methods_and_checks": [{"for": ["none"], "about": "Plane-wave PAW in the DFT code. Sites and paths were searched on a learned potential that was corrected to each member's first method, and were converged in every semilocal one, while any hybrid's values are single points. A barrier for hopping is the highest saddle on the lowest route that was found from the adatom's lowest site to a copy of it, less that site's energy. On flat faces, mostly of metals, r²SCAN+rVV10's barriers have a median error of 26% against 87 measurements, which misses our mark of 20%."}, {"for": ["1 Nb layer", "2 Nb layers", "1 Mo layer", "2 Mo layers", "1 Pd layer", "1 Ag layer", "2 Ag layers", "1 Ta layer", "2 Ta layers", "1 Pt layer", "1 Au layer"], "about": "Plane-wave PAW in the DFT code. Sites and paths were searched on a learned potential that was corrected to each member's first method, and were converged in every semilocal one, while any hybrid's values are single points. A barrier for hopping is the highest saddle on the lowest route that was found from the adatom's lowest site to a copy of it, less that site's energy. On flat faces, mostly of metals, r²SCAN+rVV10's barriers have a median error of 26% against 87 measurements, which misses our mark of 20%. No strained, capped, alloyed or partly covered metal was among them."}], "members": [{"member": "none", "r²SCAN+rVV10": 0.969, "PBEsol": 0.958, "RPBE": 0.92}, {"member": "1 Nb layer", "note": "Its own record lists a doubt.", "r²SCAN+rVV10": 0.433, "PBEsol": 0.464, "RPBE": 0.433}, {"member": "2 Nb layers", "r²SCAN+rVV10": 0.372, "PBEsol": 0.387, "RPBE": 0.36}, {"member": "1 Mo layer", "r²SCAN+rVV10": 0.75, "PBEsol": 0.747, "RPBE": 0.713}, {"member": "2 Mo layers", "r²SCAN+rVV10": 0.741, "PBEsol": 0.749, "RPBE": 0.71}, {"member": "1 Pd layer", "r²SCAN+rVV10": 0.72, "PBEsol": 0.981, "RPBE": 0.668}, {"member": "1 Ag layer", "note": "Its own record lists a doubt.", "r²SCAN+rVV10": 0.296, "PBEsol": 0.403, "RPBE": 0.257}, {"member": "2 Ag layers", "note": "Its own record lists a doubt, and the adatom is only metastable on the surface.", "r²SCAN+rVV10": 0.332, "PBEsol": 0.442}, {"member": "1 Ta layer", "note": "Its own record lists a doubt.", "r²SCAN+rVV10": 0.606, "PBEsol": 0.643, "RPBE": 0.618}, {"member": "2 Ta layers", "r²SCAN+rVV10": 0.652, "PBEsol": 0.66, "RPBE": 0.659}, {"member": "1 Pt layer", "r²SCAN+rVV10": 1.409, "PBEsol": 1.316, "RPBE": 1.204}, {"member": "1 Au layer", "note": "Its own record lists a doubt, and the adatom is only metastable on the surface. A rearranged structure has an adsorption energy of -7.30 eV in r²SCAN+rVV10.", "r²SCAN+rVV10": 0.527, "PBEsol": 0.684, "RPBE": 0.476}], "agreement": {"margin": 0.02, "all methods": {"on_each_member's_sign": {"agree": 12, "disagree": 0}, "on_each_pair's_order": {"agree": 56, "disagree": 6, "too_close_to_tell": 4}}, "PBEsol against r²SCAN+rVV10": {"on_each_member's_sign": {"agree": 12, "disagree": 0}, "on_each_pair's_order": {"agree": 57, "disagree": 6, "too_close_to_tell": 3}, "mean_difference": 0.0523, "mean_absolute_difference_as_percent_of_the_mean_size": 10.8, "mean_absolute_difference_in_changes_between_members_as_percent_of_their_mean_size": 29.8}, "RPBE against r²SCAN+rVV10": {"on_each_member's_sign": {"agree": 11, "disagree": 0}, "on_each_pair's_order": {"agree": 53, "disagree": 0, "too_close_to_tell": 2}, "mean_difference": -0.0415, "mean_absolute_difference_as_percent_of_the_mean_size": 6.6, "mean_absolute_difference_in_changes_between_members_as_percent_of_their_mean_size": 16.5}}}, {"quantity": "adsorption energy, in eV", "methods_and_checks": ["Plane-wave PAW in the DFT code. Sites and paths were searched on a learned potential that was corrected to each member's first method, and were converged in every semilocal one, while any hybrid's values are single points. An adsorption energy is from the clean slab and the free atom, and is negative where the atom binds. Against 26 measured adsorption energies of metal atoms, nearly all on metals, r²SCAN+rVV10's median error is 26% (0.53 eV; always guessing the measured median gives 15%), and it binds too strongly in 21. That misses our mark of 10%."], "members": [{"member": "none", "r²SCAN+rVV10": -6.984, "PBEsol": -7.724, "RPBE": -6.52}, {"member": "1 Nb layer", "note": "Its own record lists a doubt.", "r²SCAN+rVV10": -5.464, "PBEsol": -6.32, "RPBE": -5.193}, {"member": "2 Nb layers", "r²SCAN+rVV10": -5.308, "PBEsol": -6.199, "RPBE": -5.039}, {"member": "1 Mo layer", "r²SCAN+rVV10": -6.464, "PBEsol": -7.31, "RPBE": -6.053}, {"member": "2 Mo layers", "r²SCAN+rVV10": -6.451, "PBEsol": -7.307, "RPBE": -6.059}, {"member": "1 Ru layer", "note": "Its own record lists a doubt, and the adatom is only metastable on the surface. In r²SCAN+rVV10 its slab has a lower, reconstructed top layer, from which any adsorption energy counts.", "PBEsol": -7.727, "r²SCAN+rVV10": -6.811, "RPBE": -6.215}, {"member": "1 Pd layer", "r²SCAN+rVV10": -3.929, "PBEsol": -4.85, "RPBE": -3.383}, {"member": "2 Pd layers", "note": "Its own record lists a doubt, and the adatom is only metastable on the surface. A rearranged structure has an adsorption energy of -7.07 eV in r²SCAN+rVV10.", "r²SCAN+rVV10": -6.035, "PBEsol": -6.965, "RPBE": -5.331}, {"member": "1 Ag layer", "note": "Its own record lists a doubt.", "r²SCAN+rVV10": -2.932, "PBEsol": -3.408, "RPBE": -2.333}, {"member": "2 Ag layers", "note": "Its own record lists a doubt, and the adatom is only metastable on the surface.", "r²SCAN+rVV10": -2.611, "PBEsol": -3.066, "RPBE": -2.138}, {"member": "1 Ta layer", "note": "Its own record lists a doubt.", "r²SCAN+rVV10": -5.81, "PBEsol": -6.634, "RPBE": -5.472}, {"member": "2 Ta layers", "r²SCAN+rVV10": -6.047, "PBEsol": -6.759, "RPBE": -5.666}, {"member": "1 Pt layer", "r²SCAN+rVV10": -5.104, "PBEsol": -5.946, "RPBE": -4.489}, {"member": "1 Au layer", "note": "Its own record lists a doubt, and the adatom is only metastable on the surface. A rearranged structure has an adsorption energy of -7.30 eV in r²SCAN+rVV10.", "r²SCAN+rVV10": -3.494, "PBEsol": -4.057, "RPBE": -2.839}], "agreement": {"margin": 0.02, "all methods": {"on_each_member's_sign": {"agree": 14, "disagree": 0}, "on_each_pair's_order": {"agree": 87, "disagree": 2, "too_close_to_tell": 2}}, "PBEsol against r²SCAN+rVV10": {"on_each_member's_sign": {"agree": 14, "disagree": 0}, "on_each_pair's_order": {"agree": 88, "disagree": 0, "too_close_to_tell": 3}, "mean_difference": -0.773, "mean_absolute_difference_as_percent_of_the_mean_size": 14.7, "mean_absolute_difference_in_changes_between_members_as_percent_of_their_mean_size": 10.7}, "RPBE against r²SCAN+rVV10": {"on_each_member's_sign": {"agree": 14, "disagree": 0}, "on_each_pair's_order": {"agree": 88, "disagree": 1, "too_close_to_tell": 2}, "mean_difference": 0.48, "mean_absolute_difference_as_percent_of_the_mean_size": 9.1, "mean_absolute_difference_in_changes_between_members_as_percent_of_their_mean_size": 10.1}}}, {"quantity": "barrier for exchange with a surface atom, in eV", "methods_and_checks": ["Plane-wave PAW in the DFT code. Sites and paths were searched on a learned potential that was corrected to each member's first method, and were converged in every semilocal one, while any hybrid's values are single points. In an exchange the adatom takes a surface atom's place, and that atom becomes the adatom. On flat faces, mostly of metals, r²SCAN+rVV10's barriers have a median error of 26% against 87 measurements, which misses our mark of 20%. No strained, capped, alloyed or partly covered metal was among them."], "members": [{"member": "1 Pd layer", "r²SCAN+rVV10": 0.31, "PBEsol": 0.157, "RPBE": 0.346}, {"member": "1 Ag layer", "note": "Its own record lists a doubt.", "r²SCAN+rVV10": 0.701, "PBEsol": 0.728, "RPBE": 0.382}, {"member": "2 Ag layers", "note": "Its own record lists a doubt, and the adatom is only metastable on the surface.", "r²SCAN+rVV10": 0.736, "PBEsol": 0.762, "RPBE": 0.384}, {"member": "1 Pt layer", "r²SCAN+rVV10": 0.595, "PBEsol": 0.484, "RPBE": 0.532}, {"member": "1 Au layer", "note": "Its own record lists a doubt, and the adatom is only metastable on the surface. A rearranged structure has an adsorption energy of -7.30 eV in r²SCAN+rVV10.", "r²SCAN+rVV10": 0.291, "PBEsol": 0.28, "RPBE": 0.135}], "agreement": {"margin": 0.02, "all methods": {"on_each_member's_sign": {"agree": 5, "disagree": 0}, "on_each_pair's_order": {"agree": 6, "disagree": 3, "too_close_to_tell": 1}}, "PBEsol against r²SCAN+rVV10": {"on_each_member's_sign": {"agree": 5, "disagree": 0}, "on_each_pair's_order": {"agree": 9, "disagree": 0, "too_close_to_tell": 1}, "mean_difference": -0.0444, "mean_absolute_difference_as_percent_of_the_mean_size": 12.5, "mean_absolute_difference_in_changes_between_members_as_percent_of_their_mean_size": 38.8}, "RPBE against r²SCAN+rVV10": {"on_each_member's_sign": {"agree": 5, "disagree": 0}, "on_each_pair's_order": {"agree": 6, "disagree": 2, "too_close_to_tell": 2}, "mean_difference": -0.171, "mean_absolute_difference_as_percent_of_the_mean_size": 35.2, "mean_absolute_difference_in_changes_between_members_as_percent_of_their_mean_size": 80.6}}}]}